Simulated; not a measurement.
{"formula": "ScHfPdCu", "space_group": "F-43m", "property": "optical response and colour of a metal", "method": {"name": "r²SCAN", "program": "dft", "known_error": "In our tests on 21 metals, its reflectance near 633 nm missed the measured one by 4 percentage points in the median, but by 19 to 28 in copper, TiN and AuAl₂, and in an earlier test by 38 in VN."}, "notes": ["The spectrum is that of independent particles, without local fields or spin–orbit coupling. The free electrons' damping isn't calculated, but taken as 0.1 eV. The transitions between bands are smeared by 0.1 eV, and their lifetimes, which would smooth peaks and dips, are left out.", "A reflectance is a flat surface's at normal incidence, and the colour is that of its mirror reflection in daylight. They and ε are means over polarisations. The film is free-standing and has that mean ε, and the sunlight is AM1.5G. The sphere is far smaller than the wavelength, and a value for a range is a mean over photon energy. The dip is the lowest clear local minimum from 390 to 750 nm, and its place is only rough.", "r²SCAN puts the filled d bands of Cu too high, so any transitions from them begin too low, in a true metal by some tenths of an eV.", "The lowest plasmon is taken as the first energy at which ε₁ rises through zero with an ε₂ under 2, or under 5 if that zero is sharp. The strongest peak of energy loss can lie far higher. Over 8 eV ε₁ often grazes zero, so the plasmon can be many eV wide, and another zero could have counted. Its energy hasn't been tested against measurement."], "values": {"unscreened_plasma_energy_of_free_electrons_eV": 4.42, "lowest_plasmon_eV": 12.78, "interband_onset_eV": null, "reflectance_percent": {"450 nm": 28, "550 nm": 36, "633 nm": 55, "650 nm": 57}, "permittivity_at_633_nm": {"ε1": -4.9, "ε2": 7.6}, "dip_in_reflectance": {"wavelength_nm": 410, "reflectance_percent": 26}, "interband_ε2": {"0.5 eV": 113, "0.75 eV": 43, "1 eV": 19, "1.25 eV": 10, "1.5 eV": 9.7, "2 eV": 6.9, "3 eV": 5.6, "5 eV": 9.2}, "plasmonic_quality_−ε1/ε2_at_633_nm": 0.64, "colour_CIELAB": {"L*": 69, "a*": 11, "b*": 17, "C*": 20}, "sunlight_absorbed_by_an_opaque_piece_percent": 40, "daylight_through_a_10_nm_film_percent": 54, "absorption_of_a_small_sphere_in_water_um2_per_um3": {"400 to 700 nm": 27, "700 to 1350 nm": 7.3}, "mean_interband_ε2_from_800_to_2500_nm": 30}, "structure": {"cell": {"a": 6.54}, "sites": [["Sc", "4a", 0, 0, 0], ["Hf", "4b", 0.5, 0.5, 0.5], ["Pd", "4c", 0.25, 0.25, 0.25], ["Cu", "4d", 0.75, 0.75, 0.75]], "relaxed_in": "r²SCAN", "starting_structure": "a calculated one from the Open Quantum Materials Database"}, "ground_state": {"method": "r²SCAN", "program": "dft", "energy_above_hull_meV_per_atom": 92, "magnetic_order": "none"}, "notes_on_the_results": {"notes": ["The mean ε₁ first rises through zero at 2.31 eV, but with an ε₂ of 6.1 that is too damped to count as a plasmon. The lowest zero that is sharp, or has little loss, is the plasmon at 12.78 eV.", "Up to 8 eV, the mean ε₂ of the transitions between bands has a local peak of 13 at 4.5 eV. It is already over 1 at 0.3 eV, the lowest energy that is looked at, so no onset is given. A clear window, in which it stays under 1 just above the plasmon, is looked for only where the plasmon lies under 5 eV.", "Between 0.5 and 5 eV, a small sphere of it in water absorbs with its most prominent peak at 2.16 eV, where its cross-section for each volume is 37 μm² per μm³ and ε is −2.1 + 5.9i. By 5 eV that cross-section has risen further, to 51. The sphere's plasmon needs ε₁ near −3.5 and a small ε₂."]}, "run_times": {"this_property": ["r²SCAN single point with independent-particle optics (4 atoms, 1,024 k-points, 75 bands, k·p interpolation between the k-points): 28 s on 4 vCPUs (AMD EPYC)."]}}